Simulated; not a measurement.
{"formula": "ZnSe", "space_group": "F-43m", "property": "relaxed structure and ground state", "method": {"name": "PBEsol", "program": "VASP 6.6.1", "in_general": "The crystal is relaxed with density functional theory in VASP, a plane-wave PAW code, using PBEsol, a GGA functional, with spin. DFT starts from a learned potential's guess (PET-MAD or PET-OMat) where that lies near the starting structure, and from the starting structure too where the guess goes far. A few collinear magnetic orders are tried wherever a moment survives, and the relaxation keeps the starting symmetry unless such an order lowers it. All this is at 0 K, for perfectly ordered crystals, without zero-point energy, spin–orbit coupling, a Hubbard U or long-range dispersion forces. VASP gives the energies, forces and stresses, and our own optimiser moves the atoms and the cell, with the stress corrected for the finite cutoff."}, "structure": {"cell": {"a": 5.639}, "sites": [["Zn", "4a", 0, 0, 0], ["Se", "4c", 0.25, 0.25, 0.25]], "relaxed_in": "PBEsol", "starting_structure": "a measured one from the Crystallography Open Database", "before_relaxation": {"space_group": "F-43m", "cell": {"a": 5.668}, "sites": [["Zn", "4a", 0, 0, 0], ["Se", "4c", 0.25, 0.25, 0.25]]}}, "values": {"volume_Å3_per_atom": 22.41, "density_g_per_cm3": 5.35, "formation_energy_eV_per_atom": -0.671, "band_gap_eV": 1.22, "least_direct_gap_eV": 1.22, "magnetic_order": "none"}, "measured": ["Measured at an unlisted temperature: a = 5.668 Å (Wyckoff, Crystal Structures, volume 1, 1963; COD 9008857). The relaxed volume is 1.5% smaller."], "notes_on_the_results": {"notes": ["Relaxed ZnSe: space group F-43m, 2 atoms in the primitive cell, 22.41 Å³ per atom, 5.35 g/cm³", "Neighbours: Zn has 4 Se at 2.44 Å [ZnSe₄ tetrahedron]. Se has 4 Zn at 2.44 Å. The shortest Zn–Zn distance is 3.99 Å.", "Formation energy: −0.671 eV per atom, from hcp Zn (space group P6_3/mmc) and trigonal Se (space group P3_121).", "Magnetism: no moments survive from a start with parallel spins.", "Band gap (PBEsol): 1.22 eV, direct, at Γ."]}, "run_times": {"this_calculation": ["VASP, PBEsol single point, 2 runs (2 atoms): 6 s (5×5×5 k-mesh, spin-polarised, light settings) and 6 s (432 k-points) on 16 vCPUs (AMD EPYC).", "The learned potential PET-OMat, finite-difference Hessian to precondition DFT's relaxation (2 atoms): 11 s on 4 vCPUs (AMD EPYC).", "VASP, PBEsol relaxation (2 atoms, 5×5×5 k-mesh, 3 steps): 9 s on 16 vCPUs (Intel Xeon).", "VASP, PBEsol single point with band energies (2 atoms, 6×6×6 k-mesh, bands at 70 k-points): 9 s on 16 vCPUs (AMD EPYC).", "Together these used 8.7 vCPU-minutes."]}}